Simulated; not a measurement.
{"title": "an adsorbed WCl₃ taking Cl from the terrace, and leaving as WCl₄, on W(110) with 1 Cl on the cell's terrace", "sort": "a metal adatom's uptake of a ligand, and its desorption", "process": "chemical etching, by neutral molecules or atoms in a vacuum, with no ions, light or solvent", "equation": "*WCl₃ + *Cl → WCl₄(g)", "notation": "A star marks an atom or group that is bound to the metal, and (g) one molecule in the gas. The adatom is written with every ligand that touches it, whether or not that also touches the terrace.", "surface": "W(110), with one W adatom as *WCl₃, and 1 further Cl on the terrace in each cell (0.9 per nm²). A learned potential relaxed 240 arrangements, and DFT 3 of the lowest that have just those ligands on the adatom, a further Cl near it and a whole terrace. The lowest that kept those ligands and the terrace in DFT is used, and another form may be lower.", "series": [{"series": "A metal's adatom takes a ligand from the terrace and desorbs (the element that it takes: Cl; the atoms of that element that it already has: 3; its other ligands, which are O atoms: 0; the atoms of that element on the cell's terrace: 1)", "what_changes": "the metal and its face", "here": "W on W(110)"}, {"series": "A metal's adatom takes a ligand from the terrace and desorbs (the metal and its face: W on W(110); the atoms of that element that it already has: 3; its other ligands, which are O atoms: 0; the atoms of that element on the cell's terrace: 1)", "what_changes": "the element that it takes", "here": "Cl"}, {"series": "A metal's adatom takes a ligand from the terrace and desorbs (the metal and its face: W on W(110); the element that it takes: Cl; its other ligands, which are O atoms: 0; the atoms of that element on the cell's terrace: 1)", "what_changes": "the atoms of that element that it already has", "here": 3}, {"series": "A metal's adatom takes a ligand from the terrace and desorbs (the metal and its face: W on W(110); the element that it takes: Cl; the atoms of that element that it already has: 3; the atoms of that element on the cell's terrace: 1)", "what_changes": "its other ligands, which are O atoms", "here": 0}, {"series": "A metal's adatom takes a ligand from the terrace and desorbs (the metal and its face: W on W(110); the element that it takes: Cl; the atoms of that element that it already has: 3; its other ligands, which are O atoms: 0)", "what_changes": "the atoms of that element on the cell's terrace", "here": 1}], "method": {"slab": "The slab was cut from the bulk crystal, with 4 atomic layers. The lowest 2 are held at the bulk's places. For this record DFT relaxed all but the 32 held atoms of the slab's 69 (W₆₅Cl₄), in a periodic cell of 10.95 by 10.95 Å at 109° (1.13 nm²) that is 22.5 Å high.", "dft": "Plane-wave PAW DFT, with a cutoff of 510 eV (around which the plane waves fade out), a 3×3 mesh of k-points centred on Γ, Gaussian smearing of 0.2 eV and a dipole correction. Each gas is one molecule in a box, at the same cutoff. Structures were converged on r²SCAN+rVV10's own forces, to 0.03 eV/Å unless a doubt says otherwise, by our optimiser, in which a learned potential only chooses the next point. Each energy is then a single point with a search for lower electronic states, magnetic ones included. The values in rev-vdW-DF2 and RPBE are such single points on r²SCAN+rVV10's structures, and not those methods' own minima or saddles. RPBE has no dispersion term, so can put a state that dispersion binds, as it does a large adsorbed molecule, far too high.", "search": "Paths were searched with the potential PET-MAD (PET-MAD-S 1.6, learned from r²SCAN without spin), with D3(BJ) added. From 2 choices of reacting atoms it relaxed 240 poses with the bonds half made, tried to climb from 6 of them to saddles, and drove the bonds from 78 other starts, and found 0 paths. The choices were of these sorts: with Cl pulled along the terrace; with Cl pulled off the terrace. A path, or another reaction altogether, may exist. Beside those counts, a second search from 23 new starts, with another learned potential, offered DFT no further path.", "zero_point_terms": "They are harmonic, from the vibrations of 10 atoms at and around the reacting bonds, with all the others held.", "warnings": "The optimiser's points go through the program's interface for dynamics, which can warn of a trajectory's energy whenever the search jumps to an unrelated structure. A real change of electronic state at a given structure shows against its single point, and is then listed as a doubt."}, "known_errors": ["This sort of step hasn't been checked against measurements. In a related check of 14 measured bonds of H, O, Cl and I atoms to metals, r²SCAN+rVV10 overbound by a mean 12% (28% in the four with a halogen), where RPBE erred by 5%.", "In 25 such steps whose site and path were searched again, from other seeds and harder, the barrier moved by a mean 0.09 eV (16%). It fell by 0.1 to 0.2 eV in four, and rose by 0.1 to 0.5 eV in six. ", "Energies are electronic ones, extrapolated to no smearing, with no zero-point, thermal or entropy terms and no spin–orbit coupling. They hold for this slab and coverage, and the slab's size wasn't varied for this case.", "The adatom stands for one that a step edge, an ion or earlier etching has supplied, and the cost of making it isn't included. Real metals often etch through a thicker reacted layer, or as dimers and trimers, which weren't calculated."], "doubts": ["The leaving molecule has an open shell, for which semilocal DFT without spin–orbit coupling is less sure. That bears only on the energies to the gas.", "Some of these results are doubtful; see the notes after them."], "reacting_bonds": {"mechanism_searched": "The adatom binds one more Cl, which may also stay bound to the terrace. The path ends at the adsorbed WCl₄, if that has a minimum, and the desorption is then given only as an energy.", "bonds_to_form": ["W65–Cl69"], "bonds_free_to_break_or_stay": ["W53–Cl69", "W58–Cl69"]}, "outcome": "No path for this step was found, so the barrier is unknown. The search ended thus: “The search with the potential found no path.” The product is the lowest that a separate search with the potential found, relaxed by DFT.", "values": [{"quantity": "barrier", "definition": "No path was found.", "eV": null}, {"quantity": "reaction energy", "definition": "The energy of the products apart less that of the surface before the step. It's negative where the step releases energy.", "eV": {"r²SCAN+rVV10": 6.16, "rev-vdW-DF2": 5.95, "RPBE": 4.1}, "agreement": "The slab's 2 methods with dispersion agree on the sign, and span 0.21 eV, or 3% of r²SCAN+rVV10's value. RPBE, without dispersion, has the same sign as r²SCAN+rVV10.", "zero_point_term_to_add_eV": {"r²SCAN+rVV10": -0.05}}, {"quantity": "reaction energy to the lowest adsorbed product found", "definition": "The energy of the lowest adsorbed product of a separate search, to which no path was calculated, less that of the surface before the step. In it the adatom is on 4 terrace atoms, and has Cl at 2.38 Å (on 1 terrace atom), Cl at 2.40 Å (on 1 terrace atom), Cl at 2.43 Å (on 1 terrace atom) and Cl at 2.58 Å (on 2 terrace atoms).", "eV": {"r²SCAN+rVV10": 0.59, "rev-vdW-DF2": 0.55, "RPBE": 0.81}, "agreement": "The slab's 2 methods with dispersion agree on the sign, and span 0.04 eV, or 7% of r²SCAN+rVV10's value. RPBE, without dispersion, has the same sign as r²SCAN+rVV10."}, {"quantity": "desorption energy from the lowest adsorbed product found", "definition": "The energy of the products apart less that of this adsorbed product. No barrier to it was searched for.", "eV": {"r²SCAN+rVV10": 5.56, "rev-vdW-DF2": 5.4, "RPBE": 3.29}, "agreement": "The slab's 2 methods with dispersion agree on the sign, and span 0.16 eV, or 3% of r²SCAN+rVV10's value. RPBE, without dispersion, has the same sign as r²SCAN+rVV10."}], "notes": ["rev-vdW-DF2's values are less sure, since the program warned of the surface before the step (density in vacuum)."], "states": {"about": "All of these are r²SCAN+rVV10's, unless a key names another method. An atom's number is its place in the cell, and a bonded neighbour is any atom within about 1.3 times the sum of the covalent radii, which at a saddle can be a mere contact. Energies count from the surface before the step, with any arriving gas far away. Atoms' moments are Hirshfeld's. Where a molecule has no bound empty level, its LUMO is a state of its box. A d band's centre is taken from 10 eV below the Fermi level to 5 eV above. The dipole is the whole cell's, and is positive where its positive end is on top.", "in_order": [{"state": "the surface before the step", "is": "a minimum", "energy_eV": 0.0, "lengths_Å": {"W65–Cl69": 5.02, "W53–Cl69": 2.58, "W58–Cl69": 2.58}, "bonded_neighbours_Å": {"W53": "Cl69 2.58, 10 W at 2.69 to 3.18", "W58": "Cl69 2.58, 10 W at 2.69 to 3.18", "W65": "Cl66 2.35, Cl67 2.42, Cl68 2.42, W50 2.53, W61 2.68, W62 2.95, W49 2.95", "Cl69": "W57 2.48, W53 2.58, W58 2.58"}, "bader_charges_e": {"W53": 0.13, "W58": 0.12, "W65": 0.86, "Cl69": -0.62}, "work_function_eV": 5.42, "d_band_centres_from_the_fermi_level_eV": {"W53": -0.34, "W58": -0.34, "W65": -0.14}, "dipole_e_Å": -0.22}, {"state": "the surface after the step", "is": "a minimum", "bonded_neighbours_Å": {"W53": "10 W at 2.68 to 3.16", "W58": "10 W at 2.68 to 3.16"}, "bader_charges_e": {"W53": -0.06, "W58": -0.06}, "work_function_eV": 4.99, "dipole_e_Å": 0.06}, {"state": "the leaving gas", "is": "a molecule of WCl₄", "lengths_Å": {"W65–Cl69": 2.24}, "bonded_neighbours_Å": {"W65": "Cl69 2.24, Cl66 2.24, Cl67 2.24, Cl68 2.24", "Cl69": "W65 2.24"}, "bader_charges_e": {"W65": 1.96, "Cl69": -0.49}, "moments_muB": {"molecule": 2.0, "W65": 1.46, "Cl66": 0.14, "Cl67": 0.14, "Cl68": 0.14}, "homo_lumo_gap_eV": {"r²SCAN+rVV10": 1.93}}]}, "structures": {"about": "Positions in Å of the reacting groups and the atoms that hold them, with the vacuum along +z. The minima and saddles are r²SCAN+rVV10's. The slab is periodic in its plane, so two bonded atoms may be printed a cell apart.", "the surface before the step": "W49 3.62 5.18 12.76; W50 2.76 7.78 12.67; W53 6.36 5.16 12.65; W57 -1.80 5.11 12.66; W58 -2.76 7.77 12.66; W61 0.90 5.14 12.68; W62 0.04 7.73 12.75; W65 1.90 6.56 14.72; Cl66 2.40 7.25 16.91; Cl67 -0.13 7.79 15.19; Cl68 3.72 5.04 15.19; Cl69 -3.09 6.05 14.56", "the surface after the step": "W49 3.65 5.16 12.64; W50 2.74 7.74 12.64; W53 6.39 5.16 12.64; W57 9.13 5.16 12.64; W58 8.21 7.74 12.64; W61 11.86 5.16 12.64; W62 10.95 7.74 12.64"}, "notes_on_the_results": {"doubts": ["The single point of the lowest adsorbed product has a force of 0.13 eV/Å, where the run that made its structure had 0.02. That run had no spin, and the single point has moments."]}, "run_times": ["search for an adatom's site with the learned potential PET-MAD and D3(BJ), 2 runs (69 atoms): 397 to 523 s each on 16 vCPUs (Intel Xeon).", "r²SCAN+rVV10 relaxation, with the learned potential PET-MAD choosing the steps, 8 runs (64 to 69 atoms): 90 to 542 s each on 16 vCPUs (AMD EPYC, Intel Xeon).", "r²SCAN+rVV10 single point, with a search for lower electronic states, 8 runs (64 to 69 atoms): 417 to 1,795 s each on 16 vCPUs (AMD EPYC, Intel Xeon).", "r²SCAN+rVV10 relaxations of a molecule in the DFT code, from several shapes and spins (5 atoms): 630 s on 8 vCPUs (AMD EPYC).", "search for the step's paths with the learned potential PET-MAD and D3(BJ), 2 runs (69 atoms): 3,321 to 5,235 s each on 16 vCPUs (AMD EPYC, Intel Xeon).", "starts for a second search with the learned potential PET-MAD and D3(BJ), 2 runs (69 atoms): 199 to 275 s each on 8 vCPUs (AMD EPYC).", "searches for saddles and their ends with a learned potential, and not DFT, 2 runs (69 atoms): 63 to 96 s each on one shared H100.", "single points on a second search's paths with the learned potential PET-MAD and D3(BJ) (69 atoms): 33 s on 4 vCPUs (Intel Xeon).", "r²SCAN+rVV10 search for saddles and their ends in the DFT code, with the learned potential PET-MAD choosing the steps (69 atoms): 7,007 s on 16 vCPUs (AMD EPYC).", "search for the lowest product with the learned potential PET-MAD and D3(BJ) (69 atoms): 68 s on 16 vCPUs (Intel Xeon).", "r²SCAN+rVV10 relaxation of a molecule in the DFT code, with the learned potential PET-MAD choosing the steps, 2 runs (5 atoms): 85 to 103 s each on 8 vCPUs (Intel Xeon).", "r²SCAN+rVV10 single point of a molecule in the DFT code, with a search for lower electronic states, 2 runs (5 atoms): 26 to 51 s each on 8 vCPUs (AMD EPYC, Intel Xeon).", "rev-vdW-DF2 single point of a molecule in the DFT code, with a search for lower electronic states (5 atoms): 42 s on 8 vCPUs (Intel Xeon).", "RPBE single point of a molecule in the DFT code, with a search for lower electronic states (5 atoms): 23 s on 8 vCPUs (Intel Xeon).", "rev-vdW-DF2 single point, with a search for lower electronic states, 2 runs (64 to 69 atoms): 207 to 469 s each on 16 vCPUs (AMD EPYC, Intel Xeon).", "RPBE single point, with a search for lower electronic states, 2 runs (64 to 69 atoms): 217 to 245 s each on 16 vCPUs (AMD EPYC).", "r²SCAN+rVV10 force constants by finite differences in the DFT code, 2 runs (64 to 69 atoms): 664 to 1,269 s each on 16 vCPUs (AMD EPYC).", "r²SCAN+rVV10 force constants by finite differences in the DFT code (5 atoms): 320 s on 8 vCPUs (Intel Xeon).", "rev-vdW-DF2 single point, with a search for lower electronic states (69 atoms): 183 s on 32 vCPUs (Intel Xeon).", "RPBE single point, with a search for lower electronic states (69 atoms): 264 s on 32 vCPUs (AMD EPYC 9755)."]}